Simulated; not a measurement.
{"material": "amorphous Ge₀.₆Ba₀.₄O₁.₆ on 4H-SiC", "family": "amorphous insulators on GaN and silicon carbide", "design": {"channel": "4H-SiC", "host": "Ge", "guest": "Ba", "share": 0.4, "nitrogen": 0}, "what": "one periodic stack of amorphous Ge₀.₆Ba₀.₄O₁.₆ and 4H-SiC(0001), with two interfaces", "formula": "Ba15C120Ge23H24O73Si120", "method": "Quenched from the melt with the learned potential PET-MAD, and partly relaxed in r²SCAN with the channel's inner planes held. The barriers use this stack's line-up, HSE06 edges for the channel, and dielectric-dependent PBE0 edges for the vibrating glass. The channel is two mirrored halves, whose backs are capped with hydrogen and face each other across a gap.", "check_against_measurements": {"summary": "Barriers for holes were compared with 18 photoemission values from three groups, mostly of simple oxides on GaN. A change of insulator within one group's values was 0.63 eV off, against 1.03 eV for predicting no change, but among the metal oxides alone it was hardly better than predicting no change. Barriers for electrons failed the same check (1.6 eV off, no better than no change), and oxynitrides, the interface's own dipole and the other properties are unchecked.", "properties": {"barrier for holes": {"bar": "missed, with an error in a change of 0.63 eV, where 0.5 was allowed and predicting no change gives 1.03", "least_change_taken_as_resolved": "0.65 eV"}}, "failed": {"barrier for electrons": "an error in a change of 1.63 eV, against a bar of 0.50 and 1.60 for predicting no change"}}, "known_limit": "Against 12 measured cases on GaN and SiC, ten of this method's conduction edges were within about 0.8 eV, as often high as low. MgO's was about 3 eV too low, and that of an oxide of Al and Ti 1.5 eV too high. So a change in the barrier for electrons between insulators was no better than predicting none.", "caveats": ["By our own rule, a cell is partly crystallised if its cations' strongest Bragg peak is over half a perfect crystal's. Glassy ones have 0.15 to 0.4 of it, and some lie between.", "The hybrid's gaps of these glasses can miss those of real films by about 2 eV either way. Silica's is 9.9 eV against a measured 8.9 (Afanas'ev and Stesmans, 2000), and MgO's barriers on GaN are 2.3 eV for holes and 0.1 for electrons, against a measured 1.2 and 2.8 (Supardan and colleagues, 2019)."], "quench_ps": 13.8, "partly_crystallised": false, "strongest_bragg_peak_of_the_cations": 0.205, "barriers_ev": {"electrons": 0.738, "holes": 2.183}, "r2scan_gap_at_one_k_point_ev": 2.733, "largest_force_left_ev_angstrom": 0.086, "structure_from_learned_potential": {"lattice_angstrom": [[9.228, 5.328, 0.0], [-9.228, 5.328, 0.0], [0.0, 0.0, 47.402]], "sites_fractional": [["Si", 0.9977, 0.5034, 0.5781], ["Si", 0.1646, 0.8386, 0.5794], ["Si", 0.9986, 0.0028, 0.5764], ["Si", 0.1632, 0.3357, 0.5781], ["Si", 0.3356, 0.6716, 0.5796], ["Si", 0.3342, 0.1701, 0.5777], ["Si", 0.4966, 0.4997, 0.5778], ["Si", 0.6649, 0.8393, 0.5766], ["Si", 0.4987, 0.9983, 0.579], ["Si", 0.667, 0.337, 0.5787], ["Si", 0.8248, 0.6686, 0.5801], ["Si", 0.8311, 0.1692, 0.5774], ["C", 0.1673, 0.6714, 0.5668], ["C", 0.3328, 0.0017, 0.5655], ["C", 0.1669, 0.1705, 0.5647], ["C", 0.3304, 0.5021, 0.5657], ["C", 0.4974, 0.8343, 0.5641], ["C", 0.4987, 0.335, 0.5646], ["C", 0.6626, 0.6689, 0.565], ["C", 0.8332, 0.0037, 0.5643], ["C", 0.664, 0.1666, 0.5652], ["C", 0.8331, 0.5063, 0.5655], ["C", 0.9956, 0.8326, 0.5655], ["C", 0.9978, 0.3362, 0.5643], ["Si", 0.167, 0.6679, 0.5258], ["Si", 0.3335, 0.0002, 0.5254], ["Si", 0.167, 0.1677, 0.5248], ["Si", 0.3328, 0.5005, 0.5253], ["Si", 0.4991, 0.8332, 0.5248], ["Si", 0.4996, 0.3333, 0.525], ["Si", 0.6661, 0.6667, 0.5251], ["Si", 0.8333, 0.0007, 0.5246], ["Si", 0.6659, 0.1664, 0.5253], ["Si", 0.8334, 0.5016, 0.5255], ["Si", 0.9989, 0.8322, 0.5254], ["Si", 0.9995, 0.3338, 0.5248], ["C", 0.1667, 0.5, 0.5118], ["C", 0.3333, 0.8333, 0.5118], ["C", 0.1667, 1.0, 0.5118], ["C", 0.3333, 0.3333, 0.5118], ["C", 0.5, 0.6667, 0.5118], ["C", 0.5, 0.1667, 0.5118], ["C", 0.6667, 0.5, 0.5118], ["C", 0.8333, 0.8333, 0.5118], ["C", 0.6667, 1.0, 0.5118], ["C", 0.8333, 0.3333, 0.5118], ["C", 0.0, 0.6667, 0.5118], ["C", 0.0, 0.1667, 0.5118], ["Si", 0.1667, 0.5, 0.4719], ["Si", 0.3333, 0.8333, 0.4719], ["Si", 0.1667, 1.0, 0.4719], ["Si", 0.3333, 0.3333, 0.4719], ["Si", 0.5, 0.6667, 0.4719], ["Si", 0.5, 0.1667, 0.4719], ["Si", 0.6667, 0.5, 0.4719], ["Si", 0.8333, 0.8333, 0.4719], ["Si", 0.6667, 1.0, 0.4719], ["Si", 0.8333, 0.3333, 0.4719], ["Si", 0.0, 0.6667, 0.4719], ["Si", 0.0, 0.1667, 0.4719], ["C", 0.1667, 0.6667, 0.4586], ["C", 0.3333, 0.0, 0.4586], ["C", 0.1667, 0.1667, 0.4586], ["C", 0.3333, 0.5, 0.4586], ["C", 0.5, 0.8333, 0.4586], ["C", 0.5, 0.3333, 0.4586], ["C", 0.6667, 0.6667, 0.4586], ["C", 0.8333, 0.0, 0.4586], ["C", 0.6667, 0.1667, 0.4586], ["C", 0.8333, 0.5, 0.4586], ["C", 0.0, 0.8333, 0.4586], ["C", 0.0, 0.3333, 0.4586], ["Si", 0.1667, 0.6667, 0.4188], ["Si", 0.3333, 0.0, 0.4188], ["Si", 0.1667, 0.1667, 0.4188], ["Si", 0.3333, 0.5, 0.4188], ["Si", 0.5, 0.8333, 0.4188], ["Si", 0.5, 0.3333, 0.4188], ["Si", 0.6667, 0.6667, 0.4188], ["Si", 0.8333, 0.0, 0.4188], ["Si", 0.6667, 0.1667, 0.4188], ["Si", 0.8333, 0.5, 0.4188], ["Si", 0.0, 0.8333, 0.4188], ["Si", 0.0, 0.3333, 0.4188], ["C", 1.0, 0.5, 0.4056], ["C", 0.1667, 0.8333, 0.4056], ["C", 0.0, 0.0, 0.4056], ["C", 0.1667, 0.3333, 0.4056], ["C", 0.3333, 0.6667, 0.4056], ["C", 0.3333, 0.1667, 0.4056], ["C", 0.5, 0.5, 0.4056], ["C", 0.6667, 0.8333, 0.4056], ["C", 0.5, 1.0, 0.4056], ["C", 0.6667, 0.3333, 0.4056], ["C", 0.8333, 0.6667, 0.4056], ["C", 0.8333, 0.1667, 0.4056], ["Si", 1.0, 0.5, 0.3657], ["Si", 0.1667, 0.8333, 0.3657], ["Si", 0.0, 0.0, 0.3657], ["Si", 0.1667, 0.3333, 0.3657], ["Si", 0.3333, 0.6667, 0.3657], ["Si", 0.3333, 0.1667, 0.3657], ["Si", 0.5, 0.5, 0.3657], ["Si", 0.6667, 0.8333, 0.3657], ["Si", 0.5, 1.0, 0.3657], ["Si", 0.6667, 0.3333, 0.3657], ["Si", 0.8333, 0.6667, 0.3657], ["Si", 0.8333, 0.1667, 0.3657], ["C", 0.1667, 0.6667, 0.3524], ["C", 0.3333, 0.0, 0.3524], ["C", 0.1667, 0.1667, 0.3524], ["C", 0.3333, 0.5, 0.3524], ["C", 0.5, 0.8333, 0.3524], ["C", 0.5, 0.3333, 0.3524], ["C", 0.6667, 0.6667, 0.3524], ["C", 0.8333, 0.0, 0.3524], ["C", 0.6667, 0.1667, 0.3524], ["C", 0.8333, 0.5, 0.3524], ["C", 0.0, 0.8333, 0.3524], ["C", 0.0, 0.3333, 0.3524], ["H", 0.1667, 0.6667, 0.3298], ["H", 0.3333, 0.0, 0.3298], ["H", 0.1667, 0.1667, 0.3298], ["H", 0.3333, 0.5, 0.3298], ["H", 0.5, 0.8333, 0.3298], ["H", 0.5, 0.3333, 0.3298], ["H", 0.6667, 0.6667, 0.3298], ["H", 0.8333, 0.0, 0.3298], ["H", 0.6667, 0.1667, 0.3298], ["H", 0.8333, 0.5, 0.3298], ["H", 0.0, 0.8333, 0.3298], ["H", 0.0, 0.3333, 0.3298], ["Si", 0.0017, 0.4994, 0.9997], ["Si", 0.168, 0.8336, 0.0001], ["Si", 0.0006, 0.0052, 0.0007], ["Si", 0.1698, 0.3375, 0.9974], ["Si", 0.3389, 0.6695, 0.0019], ["Si", 0.3349, 0.1708, 0.0002], ["Si", 0.5024, 0.5028, 0.0018], ["Si", 0.6675, 0.8354, 0.0014], ["Si", 0.4963, 0.9985, 0.0006], ["Si", 0.6665, 0.3351, 0.9999], ["Si", 0.838, 0.6724, 0.9991], ["Si", 0.8328, 0.1672, 0.0005], ["C", 0.1686, 0.668, 0.0132], ["C", 0.3312, 0.0014, 0.0132], ["C", 0.1681, 0.1698, 0.0127], ["C", 0.335, 0.5016, 0.0136], ["C", 0.5029, 0.8367, 0.0146], ["C", 0.5014, 0.3348, 0.0141], ["C", 0.6706, 0.6698, 0.0133], ["C", 0.8338, 0.0017, 0.0143], ["C", 0.6655, 0.1677, 0.0126], ["C", 0.8346, 0.5028, 0.0123], ["C", 0.0032, 0.837, 0.0127], ["C", 0.0008, 0.3334, 0.0127], ["Si", 0.1668, 0.6668, 0.0532], ["Si", 0.3325, 0.0001, 0.0532], ["Si", 0.1669, 0.1676, 0.0528], ["Si", 0.333, 0.4997, 0.0532], ["Si", 0.5008, 0.8341, 0.0538], ["Si", 0.5001, 0.3333, 0.0535], ["Si", 0.6676, 0.6672, 0.0532], ["Si", 0.8335, 0.0005, 0.0536], ["Si", 0.6665, 0.167, 0.0529], ["Si", 0.8333, 0.5004, 0.0527], ["Si", 0.0008, 0.834, 0.053], ["Si", 0.0004, 0.3333, 0.0527], ["C", 0.1667, 0.5, 0.0663], ["C", 0.3333, 0.8333, 0.0663], ["C", 0.1667, 1.0, 0.0663], ["C", 0.3333, 0.3333, 0.0663], ["C", 0.5, 0.6667, 0.0663], ["C", 0.5, 0.1667, 0.0663], ["C", 0.6667, 0.5, 0.0663], ["C", 0.8333, 0.8333, 0.0663], ["C", 0.6667, 1.0, 0.0663], ["C", 0.8333, 0.3333, 0.0663], ["C", 0.0, 0.6667, 0.0663], ["C", 0.0, 0.1667, 0.0663], ["Si", 0.1667, 0.5, 0.1062], ["Si", 0.3333, 0.8333, 0.1062], ["Si", 0.1667, 1.0, 0.1062], ["Si", 0.3333, 0.3333, 0.1062], ["Si", 0.5, 0.6667, 0.1062], ["Si", 0.5, 0.1667, 0.1062], ["Si", 0.6667, 0.5, 0.1062], ["Si", 0.8333, 0.8333, 0.1062], ["Si", 0.6667, 1.0, 0.1062], ["Si", 0.8333, 0.3333, 0.1062], ["Si", 0.0, 0.6667, 0.1062], ["Si", 0.0, 0.1667, 0.1062], ["C", 0.1667, 0.6667, 0.1195], ["C", 0.3333, 0.0, 0.1195], ["C", 0.1667, 0.1667, 0.1195], ["C", 0.3333, 0.5, 0.1195], ["C", 0.5, 0.8333, 0.1195], ["C", 0.5, 0.3333, 0.1195], ["C", 0.6667, 0.6667, 0.1195], ["C", 0.8333, 0.0, 0.1195], ["C", 0.6667, 0.1667, 0.1195], ["C", 0.8333, 0.5, 0.1195], ["C", 0.0, 0.8333, 0.1195], ["C", 0.0, 0.3333, 0.1195], ["Si", 0.1667, 0.6667, 0.1594], ["Si", 0.3333, 0.0, 0.1594], ["Si", 0.1667, 0.1667, 0.1594], ["Si", 0.3333, 0.5, 0.1594], ["Si", 0.5, 0.8333, 0.1594], ["Si", 0.5, 0.3333, 0.1594], ["Si", 0.6667, 0.6667, 0.1594], ["Si", 0.8333, 0.0, 0.1594], ["Si", 0.6667, 0.1667, 0.1594], ["Si", 0.8333, 0.5, 0.1594], ["Si", 0.0, 0.8333, 0.1594], ["Si", 0.0, 0.3333, 0.1594], ["C", 1.0, 0.5, 0.1725], ["C", 0.1667, 0.8333, 0.1725], ["C", 0.0, 0.0, 0.1725], ["C", 0.1667, 0.3333, 0.1725], ["C", 0.3333, 0.6667, 0.1725], ["C", 0.3333, 0.1667, 0.1725], ["C", 0.5, 0.5, 0.1725], ["C", 0.6667, 0.8333, 0.1725], ["C", 0.5, 1.0, 0.1725], ["C", 0.6667, 0.3333, 0.1725], ["C", 0.8333, 0.6667, 0.1725], ["C", 0.8333, 0.1667, 0.1725], ["Si", 1.0, 0.5, 0.2125], ["Si", 0.1667, 0.8333, 0.2125], ["Si", 0.0, 0.0, 0.2125], ["Si", 0.1667, 0.3333, 0.2125], ["Si", 0.3333, 0.6667, 0.2125], ["Si", 0.3333, 0.1667, 0.2125], ["Si", 0.5, 0.5, 0.2125], ["Si", 0.6667, 0.8333, 0.2125], ["Si", 0.5, 1.0, 0.2125], ["Si", 0.6667, 0.3333, 0.2125], ["Si", 0.8333, 0.6667, 0.2125], ["Si", 0.8333, 0.1667, 0.2125], ["C", 0.1667, 0.6667, 0.2258], ["C", 0.3333, 0.0, 0.2258], ["C", 0.1667, 0.1667, 0.2258], ["C", 0.3333, 0.5, 0.2258], ["C", 0.5, 0.8333, 0.2258], ["C", 0.5, 0.3333, 0.2258], ["C", 0.6667, 0.6667, 0.2258], ["C", 0.8333, 0.0, 0.2258], ["C", 0.6667, 0.1667, 0.2258], ["C", 0.8333, 0.5, 0.2258], ["C", 0.0, 0.8333, 0.2258], ["C", 0.0, 0.3333, 0.2258], ["H", 0.1667, 0.6667, 0.2483], ["H", 0.3333, 0.0, 0.2483], ["H", 0.1667, 0.1667, 0.2483], ["H", 0.3333, 0.5, 0.2483], ["H", 0.5, 0.8333, 0.2483], ["H", 0.5, 0.3333, 0.2483], ["H", 0.6667, 0.6667, 0.2483], ["H", 0.8333, 0.0, 0.2483], ["H", 0.6667, 0.1667, 0.2483], ["H", 0.8333, 0.5, 0.2483], ["H", 0.0, 0.8333, 0.2483], ["H", 0.0, 0.3333, 0.2483], ["O", 0.3563, 0.4222, 0.8277], ["Ge", 0.8239, 0.996, 0.9509], ["O", 0.4529, 0.8829, 0.9166], ["O", 0.1342, 0.0541, 0.6611], ["Ge", 0.2189, 0.3809, 0.853], ["Ge", 0.0529, 0.7781, 0.8186], ["O", 0.6818, 0.4596, 0.7188], ["O", 0.1682, 0.8217, 0.9636], ["Ge", 0.6363, 0.6012, 0.6357], ["O", 0.0311, 0.0668, 0.8064], ["O", 0.136, 0.2406, 0.7133], ["O", 0.1773, 0.5592, 0.6858], ["Ge", 0.5844, 0.2738, 0.7287], ["O", 0.4922, 0.4943, 0.6124], ["Ba", 0.6246, 0.5187, 0.8416], ["O", 0.1103, 0.9245, 0.844], ["O", 0.8332, 0.0283, 0.7079], ["Ba", 0.8202, 0.2277, 0.8029], ["Ba", 0.8653, 0.9228, 0.8662], ["O", 0.8683, 0.6865, 0.8227], ["O", 0.1867, 0.1064, 0.7549], ["O", 0.5983, 0.1459, 0.7063], ["O", 0.5676, 0.572, 0.787], ["Ba", 0.3006, 0.422, 0.6689], ["O", 0.8962, 0.8632, 0.7573], ["O", 0.8436, 0.1782, 0.6125], ["Ge", 0.0127, 0.0361, 0.7689], ["O", 0.4842, 0.3751, 0.9164], ["O", 0.987, 0.3079, 0.6628], ["O", 0.0109, 0.5041, 0.786], ["O", 0.2565, 0.3656, 0.7719], ["Ge", 0.1612, 0.0142, 0.6279], ["O", 0.9465, 0.157, 0.7602], ["Ge", 0.5052, 0.3461, 0.9505], ["O", 0.6522, 0.333, 0.9648], ["O", 0.9697, 0.609, 0.709], ["Ge", 0.139, 0.5572, 0.8119], ["O", 0.8358, 0.442, 0.6691], ["O", 0.385, 0.4829, 0.7239], ["O", 0.9663, 0.345, 0.9127], ["Ge", 0.9983, 0.7637, 0.9396], ["O", 0.3545, 0.6844, 0.6146], ["Ba", 0.5511, 0.2038, 0.6516], ["O", 0.2154, 0.6522, 0.9242], ["Ge", 0.5103, 0.8266, 0.6324], ["O", 0.6237, 0.4901, 0.6638], ["Ge", 0.4734, 0.1343, 0.8457], ["Ge", 0.9901, 0.4651, 0.6882], ["Ba", 0.6875, 0.1608, 0.9027], ["O", 0.4697, 0.9805, 0.9668], ["O", 0.9981, 0.5, 0.9659], ["O", 0.3225, 0.1615, 0.6129], ["Ge", 0.2904, 0.3013, 0.7378], ["O", 0.6331, 0.2619, 0.763], ["O", 0.8543, 0.6956, 0.9644], ["Ba", 0.8352, 0.5914, 0.7659], ["O", 0.6197, 0.9534, 0.7978], ["O", 0.498, 0.979, 0.6135], ["Ge", 0.5953, 0.9183, 0.8338], ["O", 0.3497, 0.1893, 0.9653], ["O", 0.7398, 0.0644, 0.8526], ["O", 0.5127, 0.5007, 0.9673], ["O", 0.8003, 0.6757, 0.6151], ["O", 0.1485, 0.3367, 0.6132], ["Ba", 0.4689, 0.6272, 0.9193], ["Ba", 0.0977, 0.9173, 0.7078], ["O", 0.667, 0.8602, 0.6109], ["Ge", 0.4685, 0.955, 0.6969], ["O", 0.671, 0.3453, 0.6117], ["O", 0.0533, 0.9025, 0.9161], ["O", 0.9842, 0.0065, 0.9658], ["O", 0.1321, 0.6818, 0.8354], ["O", 0.0008, 0.4931, 0.6129], ["Ba", 0.2107, 0.5861, 0.7388], ["O", 0.4494, 0.8505, 0.7266], ["Ba", 0.6454, 0.7607, 0.7288], ["O", 0.5881, 0.7664, 0.8501], ["Ba", 0.414, 0.9916, 0.7761], ["O", 0.8223, 0.739, 0.689], ["O", 0.3594, 0.6854, 0.9677], ["Ge", 0.9534, 0.1894, 0.7229], ["O", 0.6405, 0.2805, 0.838], ["Ge", 0.1768, 0.0978, 0.8282], ["O", 0.0894, 0.4053, 0.8344], ["O", 0.5562, 0.931, 0.6653], ["Ba", 0.8468, 0.981, 0.6567], ["Ba", 0.1666, 0.2041, 0.9201], ["O", 0.3548, 0.1515, 0.819], ["O", 0.0071, 0.0073, 0.6109], ["Ge", 0.035, 0.5058, 0.9294], ["Ge", 0.3877, 0.5026, 0.7931], ["O", 0.819, 0.9974, 0.9153], ["O", 0.9527, 0.6109, 0.9184], ["O", 0.4117, 0.1175, 0.8795], ["O", 0.4422, 0.9533, 0.8383], ["O", 0.3161, 0.625, 0.7974], ["O", 0.3233, 0.9587, 0.6835], ["O", 0.5631, 0.7022, 0.6526], ["O", 0.8199, 0.1466, 0.9658], ["O", 0.1792, 0.3441, 0.9641], ["Ge", 0.7922, 0.5616, 0.6887], ["Ge", 0.3466, 0.8181, 0.9466], ["O", 0.6751, 0.8413, 0.9663], ["O", 0.133, 0.831, 0.7863], ["O", 0.4013, 0.2283, 0.7247], ["O", 0.1615, 0.8588, 0.6142], ["Ge", 0.991, 0.3372, 0.6271], ["Ba", 0.2389, 0.8356, 0.8823], ["O", 0.2801, 0.4523, 0.8851], ["O", 0.1452, 0.1881, 0.8566], ["O", 0.9427, 0.3482, 0.7196]]}, "structure_after_r2scan": {"lattice_angstrom": [[9.228, 5.328, 0.0], [-9.228, 5.328, 0.0], [0.0, 0.0, 47.402]], "sites_fractional": [["Si", 0.9975, 0.4989, 0.5784], ["Si", 0.1645, 0.8346, 0.579], ["Si", 0.9992, 0.9998, 0.5764], ["Si", 0.1636, 0.3322, 0.5778], ["Si", 0.3358, 0.6679, 0.5793], ["Si", 0.3343, 0.1669, 0.5774], ["Si", 0.4962, 0.4959, 0.5775], ["Si", 0.6654, 0.8355, 0.5763], ["Si", 0.4986, 0.9942, 0.5788], ["Si", 0.6658, 0.3333, 0.5787], ["Si", 0.8249, 0.6648, 0.5799], ["Si", 0.8304, 0.1653, 0.5771], ["C", 0.1668, 0.6675, 0.5669], ["C", 0.333, 0.9987, 0.5654], ["C", 0.167, 0.1675, 0.5646], ["C", 0.3304, 0.499, 0.5656], ["C", 0.4978, 0.831, 0.5639], ["C", 0.4984, 0.332, 0.5644], ["C", 0.6626, 0.6656, 0.5649], ["C", 0.8336, 0.0005, 0.5642], ["C", 0.6635, 0.1637, 0.5652], ["C", 0.8332, 0.5026, 0.5657], ["C", 0.9956, 0.8297, 0.5654], ["C", 0.9978, 0.3329, 0.5643], ["Si", 0.1668, 0.6671, 0.5258], ["Si", 0.3336, 0.9997, 0.5253], ["Si", 0.1671, 0.1673, 0.5248], ["Si", 0.3328, 0.5, 0.5253], ["Si", 0.4992, 0.8327, 0.5247], ["Si", 0.4995, 0.3327, 0.525], ["Si", 0.666, 0.6661, 0.5251], ["Si", 0.8334, 0.0002, 0.5246], ["Si", 0.6657, 0.1659, 0.5253], ["Si", 0.8335, 0.501, 0.5256], ["Si", 0.9987, 0.8316, 0.5253], ["Si", 0.9994, 0.3333, 0.5248], ["C", 0.1667, 0.5, 0.5118], ["C", 0.3333, 0.8333, 0.5118], ["C", 0.1667, 1.0, 0.5118], ["C", 0.3333, 0.3333, 0.5118], ["C", 0.5, 0.6667, 0.5118], ["C", 0.5, 0.1667, 0.5118], ["C", 0.6667, 0.5, 0.5118], ["C", 0.8333, 0.8333, 0.5118], ["C", 0.6667, 1.0, 0.5118], ["C", 0.8333, 0.3333, 0.5118], ["C", 0.0, 0.6667, 0.5118], ["C", 0.0, 0.1667, 0.5118], ["Si", 0.1667, 0.5, 0.4719], ["Si", 0.3333, 0.8333, 0.4719], ["Si", 0.1667, 1.0, 0.4719], ["Si", 0.3333, 0.3333, 0.4719], ["Si", 0.5, 0.6667, 0.4719], ["Si", 0.5, 0.1667, 0.4719], ["Si", 0.6667, 0.5, 0.4719], ["Si", 0.8333, 0.8333, 0.4719], ["Si", 0.6667, 1.0, 0.4719], ["Si", 0.8333, 0.3333, 0.4719], ["Si", 0.0, 0.6667, 0.4719], ["Si", 0.0, 0.1667, 0.4719], ["C", 0.1667, 0.6667, 0.4586], ["C", 0.3333, 0.0, 0.4586], ["C", 0.1667, 0.1667, 0.4586], ["C", 0.3333, 0.5, 0.4586], ["C", 0.5, 0.8333, 0.4586], ["C", 0.5, 0.3333, 0.4586], ["C", 0.6667, 0.6667, 0.4586], ["C", 0.8333, 0.0, 0.4586], ["C", 0.6667, 0.1667, 0.4586], ["C", 0.8333, 0.5, 0.4586], ["C", 0.0, 0.8333, 0.4586], ["C", 0.0, 0.3333, 0.4586], ["Si", 0.1667, 0.6667, 0.4188], ["Si", 0.3333, 0.0, 0.4188], ["Si", 0.1667, 0.1667, 0.4188], ["Si", 0.3333, 0.5, 0.4188], ["Si", 0.5, 0.8333, 0.4188], ["Si", 0.5, 0.3333, 0.4188], ["Si", 0.6667, 0.6667, 0.4188], ["Si", 0.8333, 0.0, 0.4188], ["Si", 0.6667, 0.1667, 0.4188], ["Si", 0.8333, 0.5, 0.4188], ["Si", 0.0, 0.8333, 0.4188], ["Si", 0.0, 0.3333, 0.4188], ["C", 1.0, 0.5, 0.4056], ["C", 0.1667, 0.8333, 0.4056], ["C", 0.0, 0.0, 0.4056], ["C", 0.1667, 0.3333, 0.4056], ["C", 0.3333, 0.6667, 0.4056], ["C", 0.3333, 0.1667, 0.4056], ["C", 0.5, 0.5, 0.4056], ["C", 0.6667, 0.8333, 0.4056], ["C", 0.5, 1.0, 0.4056], ["C", 0.6667, 0.3333, 0.4056], ["C", 0.8333, 0.6667, 0.4056], ["C", 0.8333, 0.1667, 0.4056], ["Si", 1.0, 0.5, 0.3657], ["Si", 0.1667, 0.8333, 0.3657], ["Si", 0.0, 0.0, 0.3657], ["Si", 0.1667, 0.3333, 0.3657], ["Si", 0.3333, 0.6667, 0.3657], ["Si", 0.3333, 0.1667, 0.3657], ["Si", 0.5, 0.5, 0.3657], ["Si", 0.6667, 0.8333, 0.3657], ["Si", 0.5, 1.0, 0.3657], ["Si", 0.6667, 0.3333, 0.3657], ["Si", 0.8333, 0.6667, 0.3657], ["Si", 0.8333, 0.1667, 0.3657], ["C", 0.1667, 0.6667, 0.3524], ["C", 0.3333, 0.0, 0.3524], ["C", 0.1667, 0.1667, 0.3524], ["C", 0.3333, 0.5, 0.3524], ["C", 0.5, 0.8333, 0.3524], ["C", 0.5, 0.3333, 0.3524], ["C", 0.6667, 0.6667, 0.3524], ["C", 0.8333, 0.0, 0.3524], ["C", 0.6667, 0.1667, 0.3524], ["C", 0.8333, 0.5, 0.3524], ["C", 0.0, 0.8333, 0.3524], ["C", 0.0, 0.3333, 0.3524], ["H", 0.1667, 0.6667, 0.3298], ["H", 0.3333, 0.0, 0.3298], ["H", 0.1667, 0.1667, 0.3298], ["H", 0.3333, 0.5, 0.3298], ["H", 0.5, 0.8333, 0.3298], ["H", 0.5, 0.3333, 0.3298], ["H", 0.6667, 0.6667, 0.3298], ["H", 0.8333, 0.0, 0.3298], ["H", 0.6667, 0.1667, 0.3298], ["H", 0.8333, 0.5, 0.3298], ["H", 0.0, 0.8333, 0.3298], ["H", 0.0, 0.3333, 0.3298], ["Si", 0.0012, 0.4978, 0.9997], ["Si", 0.1679, 0.8316, 0.9999], ["Si", 0.001, 0.0029, 0.0009], ["Si", 0.1688, 0.3354, 0.9975], ["Si", 0.3388, 0.6668, 0.0017], ["Si", 0.3353, 0.1695, 0.0], ["Si", 0.5019, 0.501, 0.0012], ["Si", 0.6667, 0.8329, 0.0013], ["Si", 0.496, 0.9962, 0.0001], ["Si", 0.6674, 0.3337, 1.0], ["Si", 0.8378, 0.6704, 0.9991], ["Si", 0.8326, 0.1655, 0.0003], ["C", 0.1687, 0.6662, 0.0129], ["C", 0.3316, 0.0001, 0.0129], ["C", 0.1684, 0.1682, 0.0126], ["C", 0.3349, 0.4994, 0.0134], ["C", 0.5024, 0.8349, 0.0144], ["C", 0.5017, 0.3338, 0.0139], ["C", 0.6699, 0.6676, 0.013], ["C", 0.8337, 1.0, 0.0141], ["C", 0.6652, 0.1657, 0.0124], ["C", 0.8348, 0.5015, 0.0123], ["C", 0.0033, 0.8353, 0.0126], ["C", 0.0003, 0.332, 0.0127], ["Si", 0.1669, 0.6665, 0.053], ["Si", 0.3324, 0.9999, 0.053], ["Si", 0.167, 0.1672, 0.0527], ["Si", 0.3331, 0.4993, 0.0531], ["Si", 0.5008, 0.8339, 0.0536], ["Si", 0.5001, 0.3332, 0.0533], ["Si", 0.6674, 0.6667, 0.0531], ["Si", 0.8334, 0.0002, 0.0535], ["Si", 0.6663, 0.1664, 0.0528], ["Si", 0.8332, 0.5002, 0.0527], ["Si", 0.0009, 0.8337, 0.053], ["Si", 0.0002, 0.3329, 0.0526], ["C", 0.1667, 0.5, 0.0663], ["C", 0.3333, 0.8333, 0.0663], ["C", 0.1667, 1.0, 0.0663], ["C", 0.3333, 0.3333, 0.0663], ["C", 0.5, 0.6667, 0.0663], ["C", 0.5, 0.1667, 0.0663], ["C", 0.6667, 0.5, 0.0663], ["C", 0.8333, 0.8333, 0.0663], ["C", 0.6667, 1.0, 0.0663], ["C", 0.8333, 0.3333, 0.0663], ["C", 0.0, 0.6667, 0.0663], ["C", 0.0, 0.1667, 0.0663], ["Si", 0.1667, 0.5, 0.1062], ["Si", 0.3333, 0.8333, 0.1062], ["Si", 0.1667, 1.0, 0.1062], ["Si", 0.3333, 0.3333, 0.1062], ["Si", 0.5, 0.6667, 0.1062], ["Si", 0.5, 0.1667, 0.1062], ["Si", 0.6667, 0.5, 0.1062], ["Si", 0.8333, 0.8333, 0.1062], ["Si", 0.6667, 1.0, 0.1062], ["Si", 0.8333, 0.3333, 0.1062], ["Si", 0.0, 0.6667, 0.1062], ["Si", 0.0, 0.1667, 0.1062], ["C", 0.1667, 0.6667, 0.1195], ["C", 0.3333, 0.0, 0.1195], ["C", 0.1667, 0.1667, 0.1195], ["C", 0.3333, 0.5, 0.1195], ["C", 0.5, 0.8333, 0.1195], ["C", 0.5, 0.3333, 0.1195], ["C", 0.6667, 0.6667, 0.1195], ["C", 0.8333, 0.0, 0.1195], ["C", 0.6667, 0.1667, 0.1195], ["C", 0.8333, 0.5, 0.1195], ["C", 0.0, 0.8333, 0.1195], ["C", 0.0, 0.3333, 0.1195], ["Si", 0.1667, 0.6667, 0.1594], ["Si", 0.3333, 0.0, 0.1594], ["Si", 0.1667, 0.1667, 0.1594], ["Si", 0.3333, 0.5, 0.1594], ["Si", 0.5, 0.8333, 0.1594], ["Si", 0.5, 0.3333, 0.1594], ["Si", 0.6667, 0.6667, 0.1594], ["Si", 0.8333, 0.0, 0.1594], ["Si", 0.6667, 0.1667, 0.1594], ["Si", 0.8333, 0.5, 0.1594], ["Si", 0.0, 0.8333, 0.1594], ["Si", 0.0, 0.3333, 0.1594], ["C", 1.0, 0.5, 0.1725], ["C", 0.1667, 0.8333, 0.1725], ["C", 0.0, 0.0, 0.1725], ["C", 0.1667, 0.3333, 0.1725], ["C", 0.3333, 0.6667, 0.1725], ["C", 0.3333, 0.1667, 0.1725], ["C", 0.5, 0.5, 0.1725], ["C", 0.6667, 0.8333, 0.1725], ["C", 0.5, 1.0, 0.1725], ["C", 0.6667, 0.3333, 0.1725], ["C", 0.8333, 0.6667, 0.1725], ["C", 0.8333, 0.1667, 0.1725], ["Si", 1.0, 0.5, 0.2125], ["Si", 0.1667, 0.8333, 0.2125], ["Si", 0.0, 0.0, 0.2125], ["Si", 0.1667, 0.3333, 0.2125], ["Si", 0.3333, 0.6667, 0.2125], ["Si", 0.3333, 0.1667, 0.2125], ["Si", 0.5, 0.5, 0.2125], ["Si", 0.6667, 0.8333, 0.2125], ["Si", 0.5, 1.0, 0.2125], ["Si", 0.6667, 0.3333, 0.2125], ["Si", 0.8333, 0.6667, 0.2125], ["Si", 0.8333, 0.1667, 0.2125], ["C", 0.1667, 0.6667, 0.2258], ["C", 0.3333, 0.0, 0.2258], ["C", 0.1667, 0.1667, 0.2258], ["C", 0.3333, 0.5, 0.2258], ["C", 0.5, 0.8333, 0.2258], ["C", 0.5, 0.3333, 0.2258], ["C", 0.6667, 0.6667, 0.2258], ["C", 0.8333, 0.0, 0.2258], ["C", 0.6667, 0.1667, 0.2258], ["C", 0.8333, 0.5, 0.2258], ["C", 0.0, 0.8333, 0.2258], ["C", 0.0, 0.3333, 0.2258], ["H", 0.1667, 0.6667, 0.2483], ["H", 0.3333, 0.0, 0.2483], ["H", 0.1667, 0.1667, 0.2483], ["H", 0.3333, 0.5, 0.2483], ["H", 0.5, 0.8333, 0.2483], ["H", 0.5, 0.3333, 0.2483], ["H", 0.6667, 0.6667, 0.2483], ["H", 0.8333, 0.0, 0.2483], ["H", 0.6667, 0.1667, 0.2483], ["H", 0.8333, 0.5, 0.2483], ["H", 0.0, 0.8333, 0.2483], ["H", 0.0, 0.3333, 0.2483], ["O", 0.3764, 0.3985, 0.8291], ["Ge", 0.8252, 0.9921, 0.9516], ["O", 0.4555, 0.8713, 0.9161], ["O", 0.143, 0.0454, 0.6613], ["Ge", 0.2285, 0.3454, 0.8521], ["Ge", 0.0647, 0.7369, 0.816], ["O", 0.677, 0.4301, 0.7173], ["O", 0.1679, 0.819, 0.9631], ["Ge", 0.6369, 0.5861, 0.6355], ["O", 0.0304, 0.028, 0.805], ["O", 0.1401, 0.2294, 0.7143], ["O", 0.1749, 0.5279, 0.6855], ["Ge", 0.5829, 0.2451, 0.728], ["O", 0.4913, 0.4871, 0.6121], ["Ba", 0.6444, 0.499, 0.8428], ["O", 0.1046, 0.8808, 0.8416], ["O", 0.842, 0.998, 0.7079], ["Ba", 0.8285, 0.1993, 0.8037], ["Ba", 0.8795, 0.9085, 0.8702], ["O", 0.8816, 0.6265, 0.8196], ["O", 0.1737, 0.0645, 0.7514], ["O", 0.6001, 0.1223, 0.7049], ["O", 0.584, 0.5369, 0.7879], ["Ba", 0.2983, 0.3902, 0.6682], ["O", 0.889, 0.8215, 0.757], ["O", 0.8415, 0.1712, 0.6122], ["Ge", 0.0054, 0.9957, 0.7677], ["O", 0.493, 0.3677, 0.9157], ["O", 0.9852, 0.2845, 0.6621], ["O", 0.0258, 0.4683, 0.7841], ["O", 0.2728, 0.3095, 0.7753], ["Ge", 0.164, 0.0075, 0.6275], ["O", 0.9425, 0.1214, 0.7604], ["Ge", 0.5091, 0.3437, 0.9504], ["O", 0.6551, 0.3312, 0.9649], ["O", 0.9657, 0.5766, 0.7086], ["Ge", 0.1544, 0.5211, 0.8099], ["O", 0.8347, 0.4141, 0.6683], ["O", 0.3883, 0.4545, 0.7275], ["O", 0.9642, 0.3415, 0.9122], ["Ge", 0.9997, 0.7591, 0.9398], ["O", 0.3554, 0.6776, 0.6143], ["Ba", 0.5522, 0.1854, 0.6505], ["O", 0.2161, 0.6434, 0.9242], ["Ge", 0.5125, 0.8154, 0.6318], ["O", 0.6218, 0.4695, 0.6629], ["Ge", 0.477, 0.1075, 0.8447], ["Ge", 0.9867, 0.4336, 0.6884], ["Ba", 0.6885, 0.1457, 0.9035], ["O", 0.4693, 0.9752, 0.9661], ["O", 0.9961, 0.4982, 0.9659], ["O", 0.3235, 0.1568, 0.6127], ["Ge", 0.2899, 0.2666, 0.7386], ["O", 0.6333, 0.2309, 0.7619], ["O", 0.8545, 0.6914, 0.9643], ["Ba", 0.8356, 0.5485, 0.7648], ["O", 0.6315, 0.9208, 0.8004], ["O", 0.4977, 0.9704, 0.6133], ["Ge", 0.606, 0.8934, 0.8366], ["O", 0.3514, 0.1876, 0.965], ["O", 0.7501, 0.0441, 0.8542], ["O", 0.5113, 0.4968, 0.9665], ["O", 0.8008, 0.6693, 0.615], ["O", 0.1486, 0.3305, 0.6129], ["Ba", 0.4649, 0.6144, 0.9165], ["Ba", 0.0977, 0.8844, 0.706], ["O", 0.669, 0.8548, 0.6107], ["Ge", 0.4731, 0.9324, 0.6961], ["O", 0.6664, 0.3401, 0.6117], ["O", 0.0476, 0.8935, 0.9153], ["O", 0.986, 0.0032, 0.9659], ["O", 0.1566, 0.6526, 0.833], ["O", 0.0006, 0.4847, 0.6133], ["Ba", 0.2172, 0.5619, 0.7375], ["O", 0.458, 0.8266, 0.7253], ["Ba", 0.6472, 0.7254, 0.7266], ["O", 0.5981, 0.7444, 0.8546], ["Ba", 0.4295, 0.9554, 0.7761], ["O", 0.8253, 0.7119, 0.6871], ["O", 0.3608, 0.6791, 0.9675], ["Ge", 0.9541, 0.1612, 0.7233], ["O", 0.6424, 0.2524, 0.8358], ["Ge", 0.1755, 0.0563, 0.8264], ["O", 0.1013, 0.367, 0.8319], ["O", 0.5651, 0.9209, 0.6642], ["Ba", 0.8485, 0.9643, 0.6561], ["Ba", 0.1673, 0.1954, 0.9219], ["O", 0.3529, 0.1081, 0.8172], ["O", 0.0107, 0.0038, 0.611], ["Ge", 0.0341, 0.4996, 0.9298], ["Ge", 0.4031, 0.4629, 0.7929], ["O", 0.8243, 0.995, 0.916], ["O", 0.9561, 0.608, 0.9181], ["O", 0.4156, 0.0973, 0.8783], ["O", 0.4516, 0.9268, 0.8394], ["O", 0.3292, 0.5842, 0.7948], ["O", 0.3228, 0.9252, 0.6826], ["O", 0.5657, 0.6892, 0.6521], ["O", 0.8202, 0.1436, 0.9656], ["O", 0.1749, 0.3402, 0.964], ["Ge", 0.7906, 0.5332, 0.6876], ["Ge", 0.3507, 0.8112, 0.9464], ["O", 0.6747, 0.8382, 0.9662], ["O", 0.1459, 0.7967, 0.7839], ["O", 0.3994, 0.1971, 0.7236], ["O", 0.1617, 0.852, 0.6139], ["Ge", 0.9901, 0.3274, 0.6269], ["Ba", 0.2402, 0.8136, 0.8811], ["O", 0.2739, 0.419, 0.8845], ["O", 0.1523, 0.152, 0.855], ["O", 0.9347, 0.3147, 0.7194]]}, "definitions": "The barrier for holes is the channel's valence edge less the insulator's, and that for electrons is the insulator's conduction edge less the channel's. By our own rule, the glass's valence edge passes over one filled level for every 20 anions, which in oxides usually puts it 0.2 to 0.7 eV under the highest, and with nitrogen can put it further. Its conduction edge passes over up to as many empty levels that are spread over fewer than ten atoms.", "run_times": ["r²SCAN and HSE06 on the channel's crystal (8 atoms): 8 s on 16 vCPUs (Intel Xeon).", "melt, quench and vibrations of the glass with PET-MAD, 6 runs (104 atoms): 1,744 to 1,913 s each on 4 vCPUs (AMD EPYC).", "r²SCAN relaxation of the glass in the DFT code, 6 runs (104 atoms): 133 to 1,072 s each on 16 vCPUs (AMD EPYC, Intel Xeon).", "levels of the glass in the DFT code, once with HSE06 and twice with dielectric-dependent PBE0, 6 runs (104 atoms): 379 to 655 s each on 16 vCPUs (AMD EPYC, Intel Xeon).", "melt and quench of the insulator on the channel with PET-MAD, 10 runs (279 atoms): 696 to 2,069 s each on 16 vCPUs (AMD EPYC, Intel Xeon).", "r²SCAN relaxation of the stack in the DFT code, 10 runs (375 atoms): 301 to 569 s each on 16 vCPUs (AMD EPYC, Intel Xeon)."]}